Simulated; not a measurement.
{"formula": "YRhGa5", "space_group": "P4/mmm", "property": "electric field gradients and quadrupole couplings", "method": {"name": "r²SCAN", "program": "dft", "known_error": "In our tests on 74 crystals, 83 quadrupole couplings of various elements lay typically 10% from the measured ones, and within 25% four times in five, though small ones can be far off."}, "notes": ["The gradients are for atoms at rest. Vzz is the tensor's principal value of largest size. A coupling is the size of eQVzz/h, for the isotope's tabulated quadrupole moment Q (Stone, IAEA, INDC(NDS)-0833, 2021). A site's number counts its element's sites in the structure's order."], "caution": "Some of these results are doubtful; see the notes after them.", "structure": {"cell": {"a": 4.292, "c": 6.822}, "sites": [["Y", "1a", 0, 0, 0], ["Rh", "1b", 0, 0, 0.5], ["Ga", "1c", 0.5, 0.5, 0], ["Ga", "4i", 0, 0.5, 0.3044]], "relaxed_in": "r²SCAN", "starting_structure": "a calculated one from the Open Quantum Materials Database"}, "values": {"sites": {"Y": {"Vzz_1e21_V_per_m2": -1.73, "asymmetry": 0.0}, "Rh": {"Vzz_1e21_V_per_m2": null}, "Ga1": {"Vzz_1e21_V_per_m2": 3.99, "asymmetry": 0.0, "Vzz_axis": "along c", "isotope": "69Ga", "quadrupole_coupling_size_MHz": 16.5, "highest_NQR_line_MHz": 8.24}, "Ga2": {"Vzz_1e21_V_per_m2": 13.0, "asymmetry": 0.48, "Vzz_axis": "at right angles to c", "isotope": "69Ga", "quadrupole_coupling_size_MHz": 53.9, "highest_NQR_line_MHz": 28.0}}}, "ground_state": {"method": "r²SCAN", "program": "dft", "energy_above_hull_meV_per_atom": 14, "magnetic_order": "none"}, "notes_on_the_results": {"notes": ["In 10²¹ V/m², Vzz comes out as −0.2 (asymmetry 0.00) at Rh. That isn't given as a value, since it changes much with the k-points.", "By Löwdin's projections, Ga1's p orbital along the axis of Vzz holds 0.64 electrons, and the two across it 0.72 each on average; Ga2's p orbital along the axis of Vzz holds 0.50 electrons, and the two across it 0.75 each on average. These counts move charge from anions to cations, so they compare only between sites with like neighbours, and to about 0.03 electron. In our tests such counts followed large changes of a gradient, but not always those of about 10%.", "At Y, a coarser mesh of k-points may change the gradient by up to a quarter, or by 0.04 × 10²¹ V/m² where it is small."]}, "run_times": {"this_property": ["r²SCAN single point with electric field gradients (7 atoms, 3,150 k-points): 13 s on 16 vCPUs (AMD EPYC).", "r²SCAN single point with electric field gradients (7 atoms, 1,452 k-points): 23 s on 4 vCPUs (AMD EPYC).", "r²SCAN single point (7 atoms, 640 k-points): 17 s on 4 vCPUs (AMD EPYC).", "Together these used 6.1 vCPU-minutes."]}}